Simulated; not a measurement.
{"formula": "La3FeO7", "space_group": "Cmcm", "property": "lattice thermal conductivity", "of": {"temperature_K": 300}, "method": {"name": "the phonons' Boltzmann equation with three-phonon, four-phonon and isotope scattering but none by electrons or spins, and wave-like tunnelling between branches, on forces from r²SCAN+U", "program": "The DFT code, phono3py 4.13 and FourPhonon 1.3, with our own scripts for the force constants", "known_error": "In our tests near 300 K, some in PBEsol, crystals that were too anharmonic for this method or had imaginary modes came out at 0.3 to 4 times the measured value."}, "notes": ["The crystal is taken as perfectly ordered, and any mixing of its elements on one kind of site, as in a solid solution, would usually lower the conductivity, and greatly if their masses differ widely.", "The forces are those of the ferromagnetic state that was calculated, at 0 K. Heat that the spins carry is left out, and so is their scattering of phonons. That scattering would lower the lattice's part, above all where the spins are disordered. In r²SCAN+U the crystal has no gap, or one of under 0.1 eV. Heat that electrons carry, which is most of a good metal's, is left out, and so is their scattering of phonons. In our test, InAs, InSb and black phosphorus, whose calculated gaps are under 0.1 eV, came within 13% of their measured conductivities. Cu, TiC and θ-TaN came within 15% of the lattice's part in published calculations that have that scattering, but W was 4 times as high. Al was about 2 to 3.5 times as high as published even without it. TiN, HfN, TaC and NbC, which were checked for their high values, were 4 to 9 times as high as published lattice parts.", "An element's sites are numbered in the order in which the structure lists them.", "The supercells' electrons are smeared by 0.2 eV, which weakens any anomaly that comes from the Fermi surface.", "Wavevectors q are in the reciprocal axes of the conventional cell.", "The remaining notes are on the crystal's structure and ground state.", "r²SCAN+U can choose the wrong magnetic order, or give one to a crystal that really has none."], "caution": "Some of these results are doubtful; see the notes after them.", "values": {"conductivity_W_per_m_K": null}, "structure": {"cell": {"a": 11.216, "b": 7.284, "c": 7.57}, "sites": [["La", "4a", 0, 0, 0], ["La", "8g", 0.2144, 0.3305, 0.25], ["Fe", "4b", 0, 0.5, 0], ["O", "4c", 0, 0.4233, 0.25], ["O", "8g", 0.1303, 0.0363, 0.25], ["O", "16h", 0.1192, 0.3244, 0.5403]], "relaxed_in": "r²SCAN+U (U = 2.5 eV on Fe)", "starting_structure": "a guess, made by putting other elements into another crystal's structure, and relaxing or resizing it with learned potentials"}, "ground_state": {"method": "r²SCAN+U", "program": "dft", "energy_above_hull_meV_per_atom": 99, "magnetic_order": "ferromagnetic", "kind_of_order_is_decided_in_this_method": false}, "notes_on_the_results": {"notes": ["The conductivity isn't settled, since at 300 K the calculated widths of its phonons are on average 9.1% of their frequencies, and we trust this perturbation theory only up to 8%. The fitted force constants give no imaginary phonon.", "The solution itself came to 1.23 W/(m K), as a mean over directions. That and the figures below may be far off, and count as no values. In our tests, crystals that were too anharmonic mostly came out at 0.4 to 0.9 times their measured conductivities, but CuI at 4 times. The force constants were fitted to the forces in 64 randomly displaced supercells, without the long-range forces of Born charges, which need a gap.", "By direction, the solution came to 1.15 W/(m K) along a, 1.07 along b and 1.48 along c.", "The heat capacity is 2.46 MJ/(m³ K). In displacements as large as classical thermal motion's, the cubic forces are 17% of the harmonic ones. The strongest bonds set that figure, which says little of a loosely held atom. Over all the modes, most of which carry little heat, the phonons' widths are on average 9.1% of their frequencies. Four-phonon collisions make 13% of the scattering of those that carry the heat.", "Half of the heat is carried by phonons below 65 cm⁻¹, and nine tenths below 369, in a spectrum that reaches 561. Half is carried by free paths of over 2.3 nm, in modes that hold 1.3% of the heat capacity. Half is carried by phonons that are faster than 2.3 km/s, and half by those that live longer than 1.2 ps. These medians follow whichever modes still carry the heat, so more scattering can raise them.", "By frequency, in steps of 50 cm⁻¹ from zero, the shares of the heat are 45, 13, 7, 5, 10, 5, 4, 3 and 3%, with 4% above 450. By branch, counted from the lowest at each wavevector, the first 6 carry 18, 20, 9, 3, 2 and 3%, and the other 60 together 45%.", "These are the 8 modes with the largest shares of the heat on this mesh of 350 wavevectors, each with its number of equivalent wavevectors, its frequency, speed and lifetime, and their joint share: branch 1 at q = (0, 1/7, 0), ×2, 18 cm⁻¹, 2.7 km/s, 45 ps, 5.5%; branch 3 at q = (1/5, 0, 0), ×2, 36 cm⁻¹, 5.6 km/s, 10 ps, 4.7%; branch 2 at q = (1/5, 0, 0), ×2, 19 cm⁻¹, 3.0 km/s, 33 ps, 4.5%; branch 2 at q = (1/5, 1/7, 0), ×4, 25 cm⁻¹, 2.8 km/s, 18 ps, 4.0%; branch 2 at q = (0, 0, 1/5), ×2, 26 cm⁻¹, 3.0 km/s, 12 ps, 2.6%; branch 1 at q = (0, 0, 1/5), ×2, 23 cm⁻¹, 2.2 km/s, 20 ps, 2.5%; branch 1 at q = (1/5, 0, 1/5), ×4, 28 cm⁻¹, 2.3 km/s, 10 ps, 1.9%; branch 1 at q = (0, 1/7, 1/5), ×4, 32 cm⁻¹, 2.8 km/s, 6.4 ps, 1.9%. The modes nearest Γ also stand for the longer waves that the mesh misses, so their shares, and those of the lowest frequencies, depend on the mesh.", "It would be 11% higher without four-phonon scattering, the same with one isotope of each element, and the same by relaxation times, which treat every collision as resisting the flow. Tunnelling between modes gives 40% of it, or 0.49 W/(m K), which is left out of the shares of the heat above. Our own correction for the longest sound waves, which phono3py's mesh samples poorly, gives 8% of the conductivity. In grains of 100 nm, whose walls scatter every phonon, it is 1.12 W/(m K), or 91% as much. That includes 0.49 W/(m K) of tunnelling, which was calculated again with the walls' scattering added to the modes' widths. Of the heat in those grains, tunnelling aside, half is carried below 98 cm⁻¹ and nine tenths below 393, and the lowest three branches carry 38%. With tunnelling, the conductivity within such a grain is 1.00 W/(m K) along a, 0.94 along b and 1.41 along c. Tunnelling isn't calculated again for the mean values without four-phonon scattering and with one isotope of each element, but is held at 0.49 W/(m K).", "By the fitted force constants, the lowest optical mode at Γ is 49 cm⁻¹, moving the atoms mostly along b, with 98% of its kinetic energy on La (96% on La1); and the lowest mode of the waves that double the cell, at q = (0, 0, 1/2), is 38 cm⁻¹, moving the atoms mostly along b, with 88% of its kinetic energy on La (54% on La1 and 34% on La2). Under 40 cm⁻¹ the fit can be off by tens of cm⁻¹, and can hide a weak instability. A mode can be low because its atoms are heavy, so these shares needn't show which atom is held most loosely.", "At 300 K its phonons are strongly damped. Heat then also shifts their frequencies, which is left out, and can change the value by a third or more.", "A separate calculation of its harmonic spectrum, by frozen waves, found no imaginary mode at its own wavevectors.", "The remaining notes are on the crystal's structure and ground state.", "The magnetic order is undecided, since the lowest states are too close to rank with confidence.", "The crystal comes out as a metal with its U, which suits insulators: a U favours moments, and an order of charges or orbitals that would open a gap can be missed."]}, "run_times": {"this_property": ["Drawing of randomly displaced supercells: 2 s on 4 vCPUs (AMD EPYC).", "r²SCAN+U single point, 68 runs (spin-polarised): from 73 s (66 atoms, 24 k-points) to 10 min (110 atoms, 48 k-points) on 16 vCPUs (AMD EPYC), summing to 3.2 h.", "phono3py and FourPhonon, phonon Boltzmann transport with three-phonon scattering and randomly sampled four-phonon processes, after a fit of force constants to given forces (22 atoms, 350 three-phonon q-points): 3.8 min on 16 vCPUs (Intel Xeon).", "Together these used 52 vCPU-hours."]}}